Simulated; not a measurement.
{"formula": "La2NiPt", "space_group": "Amm2", "property": "relaxed structure and formation energy", "method": {"name": "r²SCAN", "program": "our DFT code", "known_error": "On alloys and other crystals with few anions or none in our tests, it missed measured formation enthalpies by 0.05 eV per atom and volumes by 1.5% on average. Its competing phases and elements may have used any of our builds. Put on one zero, their energies agreed within 0.13 meV per atom in nine of ten, but about one magnetic run in fifty ended in another state."}, "notes": ["A learned potential took the relaxation's first steps, and DFT finished it. No distortion of lower symmetry was looked for, except any that an order of spins or orbitals brings, so the crystal may be unstable against one.", "The values with spin–orbit coupling rest on a further run, with no atom moved. All the others leave it out. In our tests on six compounds, our DFT code and VASP differed by 0.01 eV per atom on average in the coupling's effect on the formation energy.", "The hull is built from a list of measured and predicted phases of these elements, in the same method. Most of those were relaxed by a learned potential and then loosely by DFT, which in a few left the potential's cell as it was.", "In our tests the cohesive energies of 22 transition metals missed by 0.4 eV per atom on average, and a compound carries its elements' errors in proportion.", "The states at the Fermi level are averaged over about 0.1 eV.", "A label such as La1 counts that element's sites, in the structure's order.", "The formation energy is relative to double hcp La, ferromagnetic fcc Ni and fcc Pt.", "The relaxed crystal is itself among the listed phases, one from the Materials Project."], "values": {"formation_energy_eV_per_atom": -0.762, "energy_above_hull_meV_per_atom": 8, "cohesive_energy_eV_per_atom": 5.31, "band_gap_eV": 0.0, "states_at_fermi_level_per_eV_per_atom": 0.76, "unenhanced_sommerfeld_coefficient_mJ_per_K2_per_mol_of_atoms": 1.78, "density_g_per_cm3": 9.13, "volume_Å3_per_atom": 24.16, "magnetic_order": "none", "formation_energy_with_spin_orbit_eV_per_atom": -0.748, "band_gap_with_spin_orbit_eV": 0.0, "states_at_fermi_level_with_spin_orbit_per_eV_per_atom": 0.74, "dimensions_of_bonding": 3, "is_polar": true, "nearest_neighbours_Å": {"Ni–Pt": 2.87, "La–Ni": 3.03, "La–Pt": 3.04}, "neighbours": {"La1": "4 Pt at 3.04 Å, 3 Ni (1 at 3.06 and 2 at 3.12 Å) and 8 La (2 at 3.72, 4 at 3.89 and 2 at 3.96 Å)", "La2": "4 Ni at 3.03 Å, 3 Pt (2 at 3.09 and 1 at 3.11 Å) and 8 La (2 at 3.72, 4 at 3.89 and 2 at 3.96 Å)", "Ni": "2 Pt at 2.87 Å and 7 La (4 at 3.03, 1 at 3.06 and 2 at 3.12 Å)", "Pt": "2 Ni at 2.87 Å and 7 La (4 at 3.04, 2 at 3.09 and 1 at 3.11 Å)"}, "shortest_distances_of_other_pairs_Å": {"Ni–Ni": 3.96, "Pt–Pt": 3.96}, "lowest_mixture_of_other_formulas": [{"formula": "La4Pt3", "space_group": "R-3c", "share_of_atoms": 0.583, "formation_energy_eV_per_atom": -1.126, "structure_is_from": "Alexandria"}, {"formula": "La7Ni16", "space_group": "I-42m", "share_of_atoms": 0.213, "formation_energy_eV_per_atom": -0.278, "structure_is_from": "the Materials Project"}, {"formula": "LaNi", "space_group": "Cmcm", "share_of_atoms": 0.204, "formation_energy_eV_per_atom": -0.264, "structure_is_from": "the Materials Project"}], "energy_above_that_mixture_meV_per_atom": 8}, "structure": {"cell": {"a": 4.456, "b": 3.962, "c": 10.948}, "sites": [["La", "2a", 0, 0, 0], ["La", "2b", 0.5, 0, 0.2716], ["Ni", "2a", 0, 0, 0.7201], ["Pt", "2b", 0.5, 0, 0.5555]], "relaxed_in": "r²SCAN", "before_relaxation": {"source": "a calculated one from the Materials Project", "space_group": "Amm2", "cell": {"a": 4.461, "b": 3.954, "c": 10.945}, "sites": [["La", "2a", 0, 0, 0], ["La", "2b", 0.5, 0, 0.2713], ["Ni", "2a", 0, 0, 0.7203], ["Pt", "2b", 0.5, 0, 0.5551]]}}, "notes_on_the_results": {"notes": ["Learned potentials relaxed some other structures of this formula and put them higher, and DFT didn't calculate them. The nearest is in space group Fm-3m, and is estimated to lie about 110 meV per atom higher.", "No lower state came from starting with parallel or opposed spins."]}, "run_times": {"relaxation_and_ground_state": ["Our DFT code, r²SCAN single point, 11 runs: from 8 s (4 atoms, 320 k-points, light settings) to 66 s (8 atoms, 192 k-points, spin-polarised, light settings) on 4 vCPUs, summing to 4.6 min.", "Our DFT code, r²SCAN relaxation, 2 runs (4 atoms): 11 s (420 k-points, 4 steps) and 2.9 min (2,160 k-points, 5 steps) on 4 vCPUs.", "Our DFT code, r²SCAN single point with band energies (4 atoms, 480 k-points, bands at 358 k-points): 38 s on 4 vCPUs (Intel Xeon Platinum 8488C).", "Our DFT code, r²SCAN single point with density of states (4 atoms, 1,755 k-points): 27 s on 4 vCPUs (AMD EPYC).", "Our DFT code, r²SCAN+SOC single point with density of states (4 atoms, 1,755 k-points): 2.2 min on 4 vCPUs (Intel Xeon 6975P-C).", "Together these used 44 vCPU-minutes."]}}